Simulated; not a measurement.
{"material": "5 layers of WSe₂, stacked as AbA BcB CbC AcA CaC", "series": ["5 layers of WSe₂: the stacking changes"], "method": "Plane-wave PAW DFT in VASP, with static nuclei and a dipole correction, for a free-standing stack. It's relaxed in r²SCAN+rVV10 at 380 eV and 12×12 k-points, and again in each of rev-vdW-DF2, optB86b-vdW and LDA, on that method's own lattice. The lattice is the lone layer's. HSE06-D3(BJ) gives single points on the r²SCAN+rVV10 structures, at 350 eV and 6×6 k-points. Levels are generalised Kohn–Sham ones, on the mesh and the lines of symmetry, or for HSE06 on its mesh and at the main method's edges and valleys. Spin–orbit coupling is left out unless it's named, and starts with spin were tried in r²SCAN+rVV10. Each layer's type of structure is assumed, and it may never have been made in that form. The stacking is chosen, and keeps its threefold symmetry. It needn't be the lowest. The FFT grids are set by hand, so that compared runs share them, and VASP warns wherever one is under its accurate size.", "definitions": "A stacking's letters are its planes' sites from the bottom, with capitals for the anions and a space between layers. Two layers are parallel if the sites run the same way from the first plane of each to its second. The binding energy is against the layers alone on the same lattice, per area of one interface, and a spacing is between the facing planes of atoms. The potential's step is the electrostatic potential in the vacuum above less that below, and so is positive where the dipole points up. An electron's vacuum level is that much higher below than above. The polarisation is the dipole per area, which is ε₀ times the step. The moved electrons are those that cross the middle of a gap as the layers are put together.", "known_errors": ["Against measurements, r²SCAN+rVV10's mean absolute error, as a share of their mean, is 16% for the steps of BN's and four dichalcogenides' parallel stacks of 2 to 6 layers (chiefly Wang et al., arXiv:2108.07659, and Cao et al., arXiv:2407.20303; 14 values, mostly too low; 18% in changes between like cases, with 13 of 16 the right way; mark met); 0.3% for hexagonal layers' lattice constants, against their bulk crystals' (11 values, mostly too high; 2.2% in changes between like cases, with 53 of 53 the right way; mark met); 1.6% for the distances between layers' middles, against their bulk crystals' (13 values, mostly too high; 3.4% in changes between like cases, with 67 of 67 the right way; mark met). The marks are our own, and were set beforehand.", "r²SCAN+rVV10's steps are 10% off measured ones in bilayers and 20% in thicker stacks, for BN and dichalcogenides. It puts MoS₂'s above those of WS₂, MoSe₂ and WSe₂, where the one study of all four puts it lowest.", "The LDA has no long-range dispersion. Its binding energies in an early sample of bilayers differ from r²SCAN+rVV10's by 34% (144 cases, mostly below, and 50% at worst).", "Band edges and gaps weren't checked against measurements. These methods' gaps, HSE06's included, are usually under a free layer's quasiparticle gap."], "layers": [{"layer": "WSe₂", "structure": "trigonal prismatic (H)", "r²SCAN+rVV10": {"own_lattice_constant_A": 3.303, "strain_percent": 0.0, "size_of_its_own_step_V": 0.0}}], "each_layer_against_the_one_below": ["parallel", "antiparallel", "parallel", "antiparallel"], "lattice_constant_A": {"r²SCAN+rVV10": 3.303, "rev-vdW-DF2": 3.299, "optB86b-vdW": 3.297, "LDA": 3.252}, "binding_energy_meV_per_A2": {"r²SCAN+rVV10": 22.21, "LDA": 12.94}, "spacings_from_the_bottom_A": {"r²SCAN+rVV10": [3.279, 3.258, 3.273, 3.267], "rev-vdW-DF2": [3.185, 3.177, 3.187, 3.178], "optB86b-vdW": [3.198, 3.187, 3.199, 3.188], "LDA": [3.081, 3.071, 3.091, 3.066]}, "potential's_step_mV": {"r²SCAN+rVV10": 0.6, "rev-vdW-DF2": -0.1, "optB86b-vdW": -0.1, "LDA": -1.1, "HSE06-D3(BJ)": 0.6}, "methods_agree_on_its_sign": "too small to tell", "polarisation_pC_per_m": {"r²SCAN+rVV10": 0.005, "rev-vdW-DF2": -0.001, "optB86b-vdW": -0.001, "LDA": -0.01, "HSE06-D3(BJ)": 0.005}, "rise_of_the_mean_potential_at_the_atoms_from_each_layer_to_the_next_mV": {"r²SCAN+rVV10": [-39.4, 0.2, 47.1, -6.8], "rev-vdW-DF2": [-41.8, 0.0, 51.5, -9.2], "rev-vdW-DF2 with spin–orbit coupling": [-41.7, 0.0, 50.9, -8.8], "optB86b-vdW": [-40.3, 0.0, 49.1, -8.2], "LDA": [-50.7, -0.2, 63.0, -12.1], "HSE06": [-36.4, 0.1, 44.4, -7.2]}, "electrons_moved_up_across_each_gap_1e12_per_cm2": {"r²SCAN+rVV10": [1.33, 0.0, -1.44, 0.11]}, "gap_eV": {"r²SCAN+rVV10": 1.229, "rev-vdW-DF2": 1.038, "rev-vdW-DF2 with spin–orbit coupling": 0.928, "optB86b-vdW": 1.063, "LDA": 0.949, "HSE06": 1.621}, "valence_and_conduction_edges_against_the_vacuum_above_eV": {"r²SCAN+rVV10": [-5.034, -3.806], "rev-vdW-DF2": [-5.053, -4.015], "rev-vdW-DF2 with spin–orbit coupling": [-4.998, -4.07], "optB86b-vdW": [-5.017, -3.954], "LDA": [-5.021, -4.072], "HSE06": [-5.211, -3.59]}, "their_places": {"r²SCAN+rVV10": ["Γ, with 6%, 32%, 40%, 19% and 3% on the layers from the bottom", "0.53 of the way from Γ to K, with 6%, 17%, 27%, 33% and 16% on the layers from the bottom"], "rev-vdW-DF2 with spin–orbit coupling": ["Γ, with 6%, 33%, 40%, 18% and 3% on the layers from the bottom", "0.56 of the way from Γ to K, with 2%, 8%, 32%, 47% and 11% on the layers from the bottom"], "HSE06": ["Γ, with 6%, 31%, 40%, 20% and 3% on the layers from the bottom", "0.53 of the way from Γ to K, with 6%, 18%, 28%, 32% and 16% on the layers from the bottom"]}, "r²SCAN+rVV10_structure": {"cell_A": [[2.8606, -1.6516, 0.0], [2.8606, 1.6516, 0.0], [0.0, 0.0, 44.0]], "fractional_positions": {"Se": "0.0000 0.0000 0.1618; 0.0000 0.0000 0.2376; 0.3333 0.3333 0.3121; 0.3333 0.3333 0.3880; 0.6667 0.6667 0.4620; 0.6667 0.6667 0.5378; 0.0000 0.0000 0.6122; 0.0000 0.0000 0.6880; 0.6667 0.6667 0.7623; 0.6667 0.6667 0.8381", "W": "0.3333 0.3333 0.1997; 0.6667 0.6667 0.3500; 0.3333 0.3333 0.4999; 0.6667 0.6667 0.6501; 0.0000 0.0000 0.8002"}}, "run_times": ["r²SCAN+rVV10 relaxation in VASP, 3 runs (3 atoms): 64 to 112 s each on 8 vCPUs (AMD EPYC).", "r²SCAN+rVV10 relaxation in VASP (15 atoms): 600 s on 16 vCPUs (Intel Xeon).", "r²SCAN+rVV10 single point and bands in VASP (15 atoms): 323 s on 32 vCPUs (AMD EPYC).", "rev-vdW-DF2 relaxation in VASP, 2 runs (3 atoms): 71 to 74 s each on 8 vCPUs (AMD EPYC).", "rev-vdW-DF2 relaxation in VASP (15 atoms): 301 s on 16 vCPUs (AMD EPYC).", "rev-vdW-DF2 single point and bands in VASP (15 atoms): 436 s on 16 vCPUs (AMD EPYC).", "rev-vdW-DF2 single point and bands with spin–orbit coupling in VASP (15 atoms): 1,057 s on 32 vCPUs (AMD EPYC).", "optB86b-vdW relaxation in VASP, 2 runs (3 atoms): 71 to 81 s each on 8 vCPUs (AMD EPYC, Intel Xeon).", "optB86b-vdW relaxation in VASP (15 atoms): 385 s on 16 vCPUs (AMD EPYC).", "optB86b-vdW single point and bands in VASP (15 atoms): 266 s on 16 vCPUs (Intel Xeon).", "LDA relaxation in VASP, 2 runs (3 atoms): 26 to 29 s each on 8 vCPUs (AMD EPYC).", "LDA relaxation in VASP (15 atoms): 329 s on 16 vCPUs (AMD EPYC).", "LDA single point and bands in VASP (15 atoms): 149 s on 16 vCPUs (AMD EPYC).", "r²SCAN+rVV10 single points with spin in VASP (15 atoms): 1,416 s on 16 vCPUs (AMD EPYC).", "r²SCAN+rVV10 single points of the layers, together and alone, in VASP (15 atoms): 556 s on 16 vCPUs (AMD EPYC).", "HSE06-D3(BJ) single point in VASP (15 atoms): 1,261 s on 32 vCPUs (AMD EPYC)."]}